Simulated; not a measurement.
{"film": "amorphous In–Ga–Zn oxide (In:Ga:Zn = 1:1:2)", "defect": "one added H", "series": "Added H atoms in amorphous In–Ga–Zn oxide (In:Ga:Zn = 1:1:2), from site to site", "method": "Plane-wave PAW DFT in our DFT code, at the one k-point (¼, ¼, ¼) and at the film's own fixed lattice. r²SCAN found the structures, with the middle of a smooth cutoff at 330 eV in the searches and then at 540 eV. HSE06, DD-PBE0 and HISS are single points at those structures, at 510 eV. DD-PBE0 has 1/ε∞ = 0.28 of exact exchange, by the film's calculated ε∞, and HISS is a double range-separated hybrid. An even number of electrons was relaxed without spin, and then tested for a lower magnetic state in r²SCAN, but in the hybrids only at saddles with a narrow gap. \"HSE06, relaxed\" is no single point, but has each structure converged again in HSE06. At each charge DFT relaxed starting structures about the site, and for a full shell that stayed there a learned potential proposed more. The lowest form at the site was taken, which needn't be the lowest in the cell. Where hops were searched, it then settled, step by step, into any lower minimum that it reaches with its electrons kept, either over less than 0.2 eV or, if that minimum is no hop away, by a way no higher than its lowest hop. Values are for the settled form unless they say otherwise. H was searched throughout one sphere, of radius 3.5 Å about an O, so its forms lie at different places. At +1 it's a hydroxyl. At −1 it was searched as H⁻ on metal, and separately as a hydroxyl beside two electrons that metals trap within 4.2 Å of the H, and a level takes the lower of those in each method unless it says otherwise. That second search mostly began by drawing two metals together as the O between them made way. It had no learned potential, hops or settling, so how fast its form arises is unknown, and charge 0 wasn't started from it. A hop moves an O or H by over 1.5 Å to another site, or changes what an H is bonded to. It keeps any trapped electrons at every minimum and saddle on its way, and in r²SCAN has a barrier back of at least 0.15 eV. Its barrier is r²SCAN's highest saddle over the start, with no zero-point energy or correction for images. Where it has several, those within 0.1 eV of that one were tested too, and some lower ones, as where its prefactor is large. Its rate adds the waiting time over any of them that lengthens the wait by a quarter or more in some method. An untested one may still be the slowest. A rate is along that one way, and counts no time in any minimum but the start. A hop's end may fall further. A single hop may be undone, so these aren't the activation energies of diffusion. Climbing-image nudged elastic bands (NEBs) ran towards the likeliest neighbouring minima. A saddle was sought at each hump, and any that converged was relaxed down both sides, until saddles, or NEBs with no hump, joined the two ends, or a few rounds had run. The lowest hops found are given, with each sort of end in turn. Rates are from harmonic transition-state theory with quantum modes and no thermal expansion, times Skodje and Truhlar's tunnelling factor for a parabolic barrier. A prefactor is one saddle's rate divided by exp(−barrier/kT), so it includes the zero-point energy, which the barrier leaves out. Every method's rate has r²SCAN's prefactor, in which any other mode within 15 cm⁻¹ of zero counts as 15. The modes are the whole cell's, at the lower cutoff. Structures and charges are r²SCAN's. In, Ga and Zn count as bonded to O within 2.65, 2.35 and 2.5 Å, and to H within 2.45, 2.2 and 2.25. A bond to O is broken or made if it passes that by 0.15 Å on both sides. Coordinates are in Å from the O, the vacant site, the H or the middle of two H.", "film's_making": "The film is modelled by 8 cubic, periodic and stoichiometric cells of 162 atoms, with no surface and no hydrogen of their own. A learned potential cooled each from a melt, at 30 K/ps from 1,900 to 700 K, at no pressure. Most compositions were cooled more slowly, but those like this one then tend to crystallise. r²SCAN relaxed the cells to zero pressure, though a cube keeps a shear stress of about 1 GPa, and aged them: it put a vacancy (neutral, and +2) or a proton at each O, or a hydride beside each metal atom, relaxed, undid that and relaxed again, and kept any form that was over 0.04 eV lower with no O–O or metal–metal bond. A wider search can still find lower ones. A sputtered or ALD film isn't made so, and its structure may differ.", "known_errors": "At 34 sites r²SCAN's search was repeated with twice the effort and another seed. Of their 50 lowest barriers, 37 stayed within 0.05 eV. The rest moved by a median of 24%, and three several-fold, mostly as the defect began in another form. At the full cutoff and with opposite finite differences, 12 hops' r²SCAN prefactors moved by 0.08 of a decade (root mean square; 20%), but the harmonic approximation itself wasn't tested. Converged again in cells eight times as large, in r²SCAN at the lower cutoff, 61 barriers moved by 0.10 eV (root mean square; 12% of their mean), and most where the defect rearranges the film widely. Nine more had saddles whose filled level lay over r²SCAN's conduction edge or within 0.3 eV of it, and at least four of those ionised. Even with their electrons kept at the defect, the nine fell by 25% on average (17% in HSE06 at those structures), and two by over 75%. At the same structures, 31 r²SCAN barriers differed in VASP by 0.05 eV (root mean square; 6%). Against the RPA at the same structures, 36 barriers of defects with H were on average 12% lower in r²SCAN, and 7 to 8% in HSE06 and DD-PBE0, while HISS's scattered by 12%. For 24 of bare vacancies, the root mean square difference was 5% in HSE06 and DD-PBE0, 10% in r²SCAN and 14% in HISS. ", "lab_check": "We found no measurement of single hops in a film, or of H⁻'s, so only H⁺'s long-range diffusion was tested. For H⁺ in crystalline In₂O₃, HSE06's diffusivity at 450 °C was 6 times the measured one, within our bar of 30 times, but its activation energy was 44% (0.21 eV) too high, which misses our bar of 25%. In amorphous InGaZnO₄, HSE06's diffusivity (a geometric mean of eight cells) was off from four measured ones by a factor of 12 (from the logarithms' root mean square), within the bar of 30, being about 12 times too low at 100 °C and 19 times too high at 400. Its activation energy was 54% (0.44 eV) over the slope through those four, which misses the bar of 25%, and the other methods' were 46 to 68% over. The search was widened after the first comparison, in which HSE06 had a factor of 14 and 61%. The four are from one study, by way of a later paper's figure, of films rich in H whose ratio we took to be 1:1:1, and don't lie on one line: deuterium's slope up to 200 °C is 0.89 eV, and H's from 300 °C is 1.29. In crystalline ZnO, where we set no bar as measured slopes disagree, HSE06's diffusivity at 300 °C was about 85 times two measured ones, which traps may lower. Models of films' anneals and transistors' drift that were built on like calculations have missed their tests against measurements.", "cell": {"atoms": "In18 Ga18 Zn36 O90", "side_Å": 12.79, "film's_density_g/cm³": 5.67}, "site": "cell 2, site 126, an O that was chosen at random, apart from its cell's others", "charges": [{"charge": "+1", "start": {"hydrogen_is": "a hydroxyl", "hydrogen": [{"nearest_O_Å": 0.97, "next_O_Å": 2.46, "between_those_O_Å": 2.92, "nearest_O's_metals": "Zn at 1.98 Å (4 O), In at 2.19 Å (5 O), In at 2.53 Å (6 O)", "Bader_charge_e": 0.58}]}, "search": "15 relaxations at neighbouring places, 30 NEBs and 37 saddles", "hops": [{"hop": "the proton moves to another O", "saddles_on_the_way": 2, "at_the_highest": "H turns on its O", "H_moves_Å": [3.88], "film's_change": {"furthest_move": "O by 0.63 Å", "move_over_0.5_Å": "1 O", "bonds_broken": "1 Zn–O"}, "saddle": {"its_unstable_mode_moves_most": "H", "hydrogen": [{"nearest_O_Å": 0.958, "next_O_Å": 2.11, "between_those_O_Å": 2.75, "nearest_O's_metals": "Zn at 1.91 Å (4 O), In at 2.11 Å (5 O)", "Bader_charge_e": 0.53}], "atoms_within_3.5_Å_of_the_moving_H_xyz": "H 0.00 0.00 0.00; O 0.85 -0.05 -0.44; O -0.22 0.56 2.02; In -2.02 0.60 0.98; In 1.94 0.74 1.17; Zn 0.84 -1.39 -1.81; O -1.21 2.47 -0.06; O -1.94 -1.57 1.37; O -0.63 -0.74 -2.95; Zn 0.33 -1.18 2.90; In -0.76 -3.05 0.42; O 0.84 -2.60 1.71; O -3.25 -0.13 -0.54; O 1.40 2.72 1.42; Ga 0.43 3.35 0.00", "imaginary_wavenumber_cm⁻¹": 395}, "end": {"hydrogen_is": "a hydroxyl", "hydrogen": [{"nearest_O_Å": 0.966, "next_O_Å": 2.4, "between_those_O_Å": 2.75, "nearest_O's_metals": "Zn at 2.04 Å (4 O), In at 2.28 Å (5 O), In at 2.32 Å (5 O)", "Bader_charge_e": 0.55}]}, "end_over_the_start_eV": {"r²SCAN": -0.28, "HSE06": -0.26, "DD-PBE0": -0.27, "HISS": -0.26, "HSE06, relaxed": -0.27}, "barrier_eV": {"r²SCAN": 0.62, "HSE06": 0.58, "DD-PBE0": 0.58, "HISS": 0.55, "HSE06, relaxed": 0.58}, "barrier's_range_across_methods": {"eV": 0.07, "percent_of_their_mean": 12}, "zero-point_change_eV": -0.01, "rates": {"100 °C": {"prefactor_THz": 9.9, "log10_of_the_rate_per_second": {"r²SCAN": 4.7, "HSE06": 5.1, "DD-PBE0": 5.2, "HISS": 5.6, "HSE06, relaxed": 5.2}, "range_in_decades": 1.0, "H's_rate_over_D's": 1.5}, "250 °C": {"prefactor_THz": 9.9, "log10_of_the_rate_per_second": {"r²SCAN": 7.1, "HSE06": 7.4, "DD-PBE0": 7.4, "HISS": 7.7, "HSE06, relaxed": 7.4}, "range_in_decades": 0.7, "H's_rate_over_D's": 1.4}, "400 °C": {"prefactor_THz": 10.0, "log10_of_the_rate_per_second": {"r²SCAN": 8.4, "HSE06": 8.6, "DD-PBE0": 8.7, "HISS": 8.9, "HSE06, relaxed": 8.7}, "range_in_decades": 0.5, "H's_rate_over_D's": 1.4}}}, {"hop": "the proton moves to another O", "saddles_on_the_way": 1, "H_moves_Å": [1.45], "film's_change": {"furthest_move": "Zn by 0.79 Å", "move_over_0.5_Å": "1 Zn", "bonds_broken": "2 Zn–O"}, "saddle": {"its_unstable_mode_moves_most": "H", "hydrogen": [{"nearest_O_Å": 1.218, "next_O_Å": 1.24, "between_those_O_Å": 2.42, "nearest_O's_metals": "Zn at 1.90 Å (3 O), In at 2.23 Å (5 O), In at 2.39 Å (6 O)", "Bader_charge_e": 0.61}], "atoms_within_3.5_Å_of_the_moving_H_xyz": "H 0.00 0.00 0.00; O 0.37 -0.03 1.16; O -0.43 -0.38 -1.10; Zn 1.32 -1.54 0.50; In -2.46 -1.06 -0.62; In -1.56 0.66 2.40; O 2.67 -1.09 -0.70; In 0.52 -1.48 -2.72; In -1.04 1.28 -2.68; O -1.01 2.65 1.53; O -2.62 1.27 -1.41; O -3.09 -0.02 1.12; In 1.83 0.72 2.68", "imaginary_wavenumber_cm⁻¹": 990}, "end": {"hydrogen_is": "a hydroxyl", "hydrogen": [{"nearest_O_Å": 1.002, "next_O_Å": 1.68, "between_those_O_Å": 2.62, "nearest_O's_metals": "In at 2.19 Å (5 O), In at 2.22 Å (6 O), In at 2.41 Å (5 O)", "Bader_charge_e": 0.63}]}, "end_over_the_start_eV": {"r²SCAN": 0.49, "HSE06": 0.47, "DD-PBE0": 0.47, "HISS": 0.46, "HSE06, relaxed": 0.47}, "barrier_eV": {"r²SCAN": 0.68, "HSE06": 0.7, "DD-PBE0": 0.72, "HISS": 0.77, "HSE06, relaxed": 0.7}, "barrier's_range_across_methods": {"eV": 0.09, "percent_of_their_mean": 13}, "zero-point_change_eV": -0.13, "rates": {"100 °C": {"prefactor_THz": 3100.0, "log10_of_the_rate_per_second": {"r²SCAN": 6.4, "HSE06": 6.0, "DD-PBE0": 5.8, "HISS": 5.1, "HSE06, relaxed": 6.0}, "range_in_decades": 1.3, "H's_rate_over_D's": 4.0}, "250 °C": {"prefactor_THz": 950.0, "log10_of_the_rate_per_second": {"r²SCAN": 8.5, "HSE06": 8.2, "DD-PBE0": 8.1, "HISS": 7.6, "HSE06, relaxed": 8.2}, "range_in_decades": 0.9, "H's_rate_over_D's": 2.9}, "400 °C": {"prefactor_THz": 510.0, "log10_of_the_rate_per_second": {"r²SCAN": 9.7, "HSE06": 9.5, "DD-PBE0": 9.3, "HISS": 9.0, "HSE06, relaxed": 9.4}, "range_in_decades": 0.7, "H's_rate_over_D's": 2.4}}}, {"hop": "the proton moves to another O", "saddles_on_the_way": 2, "H_moves_Å": [1.52], "film's_change": {"furthest_move": "O by 1.61 Å", "move_over_0.5_Å": "4 O and 1 Zn", "bonds_broken": "1 In–O and 4 Zn–O", "bonds_made": "3 Zn–O"}, "saddle": {"its_unstable_mode_moves_most": "H", "hydrogen": [{"nearest_O_Å": 1.191, "next_O_Å": 1.27, "between_those_O_Å": 2.42, "nearest_O's_metals": "Zn at 2.07 Å (4 O), In at 2.14 Å (6 O), In at 2.17 Å (6 O)", "Bader_charge_e": 0.61}], "atoms_within_3.5_Å_of_the_moving_H_xyz": "H 0.00 0.00 0.00; O -1.13 0.31 -0.22; O 0.99 -0.54 0.57; In -1.08 0.41 1.91; Zn 1.57 -1.56 -0.93; O 0.12 -1.03 -2.17; In -1.87 -1.42 -1.30; O -0.38 2.47 1.16; Zn -1.41 2.35 -0.47; In 2.38 0.31 1.93; O -1.42 -1.67 2.29; O 0.53 0.36 3.16; In 0.01 -3.06 1.39", "imaginary_wavenumber_cm⁻¹": 917}, "end": {"hydrogen_is": "a hydroxyl", "hydrogen": [{"nearest_O_Å": 0.977, "next_O_Å": 2.04, "between_those_O_Å": 2.64, "nearest_O's_metals": "Zn at 2.15 Å (4 O), In at 2.18 Å (6 O), In at 2.23 Å (6 O)", "Bader_charge_e": 0.59}]}, "end_over_the_start_eV": {"r²SCAN": 0.68, "HSE06": 0.71, "DD-PBE0": 0.73, "HISS": 0.77, "HSE06, relaxed": 0.71}, "barrier_eV": {"r²SCAN": 0.91, "HSE06": 0.94, "DD-PBE0": 0.97, "HISS": 1.04, "HSE06, relaxed": 0.94}, "barrier's_range_across_methods": {"eV": 0.13, "percent_of_their_mean": 14}, "zero-point_change_eV": -0.11, "rates": {"100 °C": {"prefactor_THz": 130.0, "log10_of_the_rate_per_second": {"r²SCAN": 1.8, "HSE06": 1.4, "DD-PBE0": 1.0, "HISS": 0.0, "HSE06, relaxed": 1.4}, "range_in_decades": 1.8, "H's_rate_over_D's": 4.6}, "250 °C": {"prefactor_THz": 39.0, "log10_of_the_rate_per_second": {"r²SCAN": 4.8, "HSE06": 4.5, "DD-PBE0": 4.2, "HISS": 3.5, "HSE06, relaxed": 4.5}, "range_in_decades": 1.3, "H's_rate_over_D's": 3.0}, "400 °C": {"prefactor_THz": 21.0, "log10_of_the_rate_per_second": {"r²SCAN": 6.5, "HSE06": 6.3, "DD-PBE0": 6.0, "HISS": 5.5, "HSE06, relaxed": 6.3}, "range_in_decades": 1.0, "H's_rate_over_D's": 2.4}}}]}, {"charge": "−1", "start": {"hydrogen_is": "H on metal", "hydrogen": [{"nearest_O_Å": 2.712, "its_metals": "Zn at 1.67 Å (3 O), In at 1.88 Å (4 O)", "Bader_charge_e": -0.44}]}, "search": "22 relaxations at neighbouring places, 17 NEBs and 21 saddles", "ionising": "It can give electrons to the conduction band, as it becomes a hydroxyl. In r²SCAN the lowest such way found has its top 1.59 eV over the start. That is only an upper bound, and has no rate, since the band lies well over its true edge at this k-point.", "hops": [{"hop": "H moves among the metals", "saddles_on_the_way": 1, "H_moves_Å": [2.64], "film's_change": {"furthest_move": "O by 1.35 Å", "move_over_0.5_Å": "3 O and 3 Zn", "bonds_broken": "2 In–O and 4 Zn–O", "bonds_made": "3 In–O and 4 Zn–O"}, "saddle": {"its_unstable_mode_moves_most": "O", "hydrogen": [{"nearest_O_Å": 2.367, "its_metals": "Zn at 1.80 Å (4 O), Zn at 1.86 Å (3 O), In at 2.00 Å (5 O)", "Bader_charge_e": -0.48}], "moving_O's_metals": "Zn at 1.88 Å (4 O), In at 2.13 Å (6 O), In at 2.22 Å (6 O), In at 2.58 Å (5 O)", "atoms_within_3.5_Å_of_the_moving_O_xyz": "O 0.00 0.00 0.00; Zn 1.18 -0.42 -1.40; In -1.48 1.13 1.02; In -0.38 -2.08 0.66; H 2.54 -0.02 -0.31; In 1.98 1.10 1.25; O 0.07 1.13 2.46; O -1.84 -0.94 1.77; O -0.24 0.16 -2.76; O 1.10 -2.57 -0.88; In -2.14 -0.42 -2.03; O 1.32 -1.88 1.98; O -3.05 0.47 -0.36; O -0.82 3.16 0.14; O -2.28 -2.25 -0.75; Zn 0.76 -0.58 3.26", "imaginary_wavenumber_cm⁻¹": 141}, "end": {"hydrogen_is": "H on metal", "hydrogen": [{"nearest_O_Å": 2.623, "its_metals": "Zn at 1.75 Å (3 O), Zn at 2.06 Å (4 O), Zn at 2.23 Å (4 O)", "Bader_charge_e": -0.48}]}, "end_over_the_start_eV": {"r²SCAN": 0.41, "HSE06": 0.55, "DD-PBE0": 0.6, "HISS": 0.83}, "barrier_eV": {"r²SCAN": 0.64, "HSE06": 0.78, "DD-PBE0": 0.82, "HISS": 0.99, "HSE06, relaxed": 0.8}, "barrier's_range_across_methods": {"eV": 0.35, "percent_of_their_mean": 44}, "zero-point_change_eV": -0.11, "rates": {"100 °C": {"prefactor_THz": 160.0, "log10_of_the_rate_per_second": {"r²SCAN": 5.6, "HSE06": 3.6, "DD-PBE0": 3.1, "HISS": 0.8, "HSE06, relaxed": 3.5}, "range_in_decades": 4.8, "H's_rate_over_D's": 1.2}, "250 °C": {"prefactor_THz": 98.0, "log10_of_the_rate_per_second": {"r²SCAN": 7.8, "HSE06": 6.4, "DD-PBE0": 6.1, "HISS": 4.4, "HSE06, relaxed": 6.3}, "range_in_decades": 3.4, "H's_rate_over_D's": 1.1}, "400 °C": {"prefactor_THz": 78.0, "log10_of_the_rate_per_second": {"r²SCAN": 9.1, "HSE06": 8.0, "DD-PBE0": 7.7, "HISS": 6.5, "HSE06, relaxed": 7.9}, "range_in_decades": 2.6, "H's_rate_over_D's": 1.1}}, "notes": ["At the end, relaxing in HSE06 led to another structure, with a move of 0.7 Å, so that has no value."]}, {"hop": "H moves among the metals", "saddles_on_the_way": 1, "H_moves_Å": [3.33], "film's_change": {"furthest_move": "O by 1.36 Å", "move_over_0.5_Å": "2 O and 2 Zn", "bonds_broken": "1 In–O and 4 Zn–O", "bonds_made": "2 In–O and 3 Zn–O"}, "saddle": {"its_unstable_mode_moves_most": "H", "hydrogen": [{"nearest_O_Å": 2.448, "its_metals": "Zn at 1.89 Å (4 O), Zn at 1.97 Å (3 O), In at 2.29 Å (5 O)", "Bader_charge_e": -0.48}], "atoms_within_3.5_Å_of_the_moving_H_xyz": "H 0.00 0.00 0.00; Zn -1.56 0.98 0.40; Zn 1.10 -1.61 0.29; In -0.63 -0.39 -2.17; O -0.22 -2.25 -0.93; Ga 0.89 2.13 -0.98; O 1.27 0.65 -2.08; O -0.65 1.12 2.17; O 1.82 1.88 0.57; O -2.38 -0.52 -1.12; O -0.90 2.47 -0.77; O 0.61 -1.90 2.07; Ga 1.01 1.95 2.24; In -1.23 -0.93 2.95; In -2.24 -2.60 -0.26", "imaginary_wavenumber_cm⁻¹": 126}, "end": {"hydrogen_is": "H on metal", "hydrogen": [{"nearest_O_Å": 2.52, "its_metals": "Zn at 1.66 Å (3 O), In at 1.85 Å (5 O)", "Bader_charge_e": -0.44}]}, "end_over_the_start_eV": {"r²SCAN": 0.06, "HSE06": 0.14, "DD-PBE0": 0.18, "HISS": 0.28, "HSE06, relaxed": 0.15}, "barrier_eV": {"r²SCAN": 0.94, "HSE06": 1.03, "DD-PBE0": 1.07, "HISS": 1.29, "HSE06, relaxed": 1.03}, "barrier's_range_across_methods": {"eV": 0.35, "percent_of_their_mean": 32}, "zero-point_change_eV": -0.13, "rates": {"100 °C": {"prefactor_THz": 350.0, "log10_of_the_rate_per_second": {"r²SCAN": 1.8, "HSE06": 0.7, "DD-PBE0": 0.0, "HISS": -2.9, "HSE06, relaxed": 0.6}, "range_in_decades": 4.7, "H's_rate_over_D's": 1.4}, "250 °C": {"prefactor_THz": 180.0, "log10_of_the_rate_per_second": {"r²SCAN": 5.2, "HSE06": 4.4, "DD-PBE0": 3.9, "HISS": 1.8, "HSE06, relaxed": 4.3}, "range_in_decades": 3.3, "H's_rate_over_D's": 1.2}, "400 °C": {"prefactor_THz": 140.0, "log10_of_the_rate_per_second": {"r²SCAN": 7.1, "HSE06": 6.4, "DD-PBE0": 6.1, "HISS": 4.5, "HSE06, relaxed": 6.4}, "range_in_decades": 2.6, "H's_rate_over_D's": 1.2}}}]}], "note_on_the_runs": "A run of rough relaxations has up to four, with the time of all and the steps of the longest.", "run_times": ["rough r²SCAN relaxations of a search, in our DFT code, 10 runs (163 atoms): 128 to 438 s each on 8 vCPUs (AMD EPYC).", "rough r²SCAN bands, with their saddles and descents, in our DFT code, 47 runs (163 atoms): 105 to 2,077 s each on 8 vCPUs (AMD EPYC, Intel Xeon).", "r²SCAN saddle search and single point, in our DFT code, 6 runs (163 atoms): 225 to 402 s each on 8 vCPUs (AMD EPYC).", "single points in HSE06, DD-PBE0, HISS, with the search for lower states, in our DFT code, 10 runs (163 atoms): 38 to 52 s each on one H200.", "HSE06 saddle search and single point, in our DFT code, 5 runs (163 atoms): 27 to 31 s each on one H200.", "r²SCAN relaxation and single point, in our DFT code, 5 runs (163 atoms): 155 to 239 s each on 8 vCPUs (AMD EPYC).", "HSE06 relaxation and single point, in our DFT code, 5 runs (163 atoms): 23 to 30 s each on one H200.", "the whole cell's rough r²SCAN force constants, by finite differences, in our DFT code, 7 runs (163 atoms): 156 to 189 s each on one H200."]}